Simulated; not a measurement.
{"formula": "CeY2I6", "space_group": "C2/m", "property": "effective masses", "method": {"name": "r²SCAN+rVV10 without spin–orbit coupling or phonons, as the bare bands' conductivity masses, averaged over each edge's carriers at 300 K", "program": "The DFT code and BoltzTraP2 26.3.1", "known_error": "We have no test on magnets or on bands as narrow as its holes', whose masses depend strongly on the functional, and whose real carriers often hop as small polarons."}, "notes": ["A carrier's mass is the harmonic mean over directions.", "The distance to the next band is the least at one k-point, among the states within 0.1 eV of the edge.", "The moments are held in their order, which a real crystal may have lost at 300 K. Another order, even of nearly the same energy, can halve or double a heavy mass.", "Values are capped at 50 mₑ. A heavier mass is only rough, and the interpolation's noise can make it far too light.", "The remaining notes are on the crystal's structure and ground state.", "r²SCAN leaves the 4f electron of trivalent Ce at the Fermi level, which can make an insulator a metal. A partly filled 4f shell has several states in r²SCAN, and a calculation can end in one that is up to 0.1 eV per atom above the lowest.", "Beside the open 4f shell of trivalent Ce, Eu or Yb, the gap in r²SCAN+rVV10 usually opens at the 4f levels, and was 4 to 8 times too narrow in our tests on five oxides.", "With spin–orbit coupling a gap in r²SCAN+rVV10 is usually too narrow, so it needn't be nearer the real one than the gap without.", "r²SCAN+rVV10 can choose the wrong magnetic order, or give one to a crystal that really has none."], "caution": "Some of these results are doubtful; see the notes after them.", "structure": {"cell": {"a": 16.79, "b": 4.129, "c": 10.511, "beta": 111.85}, "sites": [["Ce", "2a", 0, 0, 0], ["Y", "4i", 0.352, 0, 0.6991], ["I", "4i", 0.0168, 0, 0.3205], ["I", "4i", 0.2973, 0, 0.3719], ["I", "4i", 0.3477, 0, 0.9841]], "relaxed_in": "r²SCAN+rVV10", "starting_structure": "a calculated one from the Alexandria database"}, "values": {"electron_mass_mₑ": 1.3, "electron_masses_by_direction_mₑ": {"along b": 0.44, "at 6° from the normal to the ab plane": "over 50", "at 6° from a": "over 50"}, "electron_mass_within_layers_mₑ": 0.87, "electron_density_of_states_mass_mₑ": 3.1, "effective_density_of_conduction_states_at_300_K_per_cm3": 1.4e+20, "distance_to_the_next_conduction_band_of_its_spin_eV": 0.09, "hole_mass_mₑ": 12, "hole_masses_by_direction_mₑ": {"along b": 4.5, "along c": 38, "normal to the bc plane": "over 50"}, "hole_mass_within_layers_mₑ": 8.5, "hole_density_of_states_mass_mₑ": 11, "effective_density_of_valence_states_at_300_K_per_cm3": 9.5e+20, "distance_to_the_next_valence_band_of_its_spin_eV": 0.0}, "ground_state": {"method": "r²SCAN+rVV10", "program": "dft", "energy_above_hull_meV_per_atom": 39, "magnetic_order": "antiferromagnetic"}, "notes_on_the_results": {"notes": ["Spin–orbit coupling, which is left out, takes much of r²SCAN+rVV10's gap, so the real masses may be far from these, and even several times lighter.", "Electrons: 0.44 mₑ along b, 64 at 6° from the normal to the ab plane and 180 at 6° from a, with a harmonic mean of 1.30. Within the layers the mass runs from 0.44 mₑ along b to 77 at 25° from the normal to the ab plane, with a harmonic mean of 0.87. Their density-of-states mass, with all bands and valleys, is 3.11 mₑ. At the edge's own wavevector, the next band of its spin lies 0.19 eV higher. Among the states within 0.1 eV of the edge, that vertical distance falls to about 0.09 eV.", "Holes: 4.52 mₑ along b, 38.5 along c and over 650 normal to the bc plane, with a harmonic mean of 12.1. Within the layers the mass runs from 4.52 mₑ along b to 74 at 25° from the normal to the ab plane, with a harmonic mean of 8.51, or 8.29 with the heavier counted as 50. Their density-of-states mass, with all bands and valleys, is 11.3 mₑ. At the edge's own wavevector, the next band of its spin lies 0.13 eV lower. Among the states within 0.1 eV of the edge, that vertical distance falls to zero.", "HSE06 leaves no gap, so the real crystal may be a semimetal without these band edges.", "The conduction band may be cerium's 4f, which r²SCAN misplaces.", "The magnetic cell is twice as large as the crystal's primitive cell. That folds the bands, so the next band can be the same one, brought from another wavevector."]}, "run_times": {"this_property": ["r²SCAN+rVV10 single point with band energies, 6 runs (18 atoms, 60 k-points, spin-polarised): from 55 s (bands at 28 k-points) to 5.4 min (bands at 320 k-points) on 16 vCPUs (Intel Xeon), summing to 19 min.", "BoltzTraP2, band interpolation and Boltzmann transport (18 atoms, 16 bands, 710 irreducible k-points): 16 s on 4 vCPUs (AMD EPYC).", "Together these used 5.0 vCPU-hours."]}}